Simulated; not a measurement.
{"step": "SiCl3CH3* → SiCl2CH3* + Cl*", "face": "tetragonal WSi₂(112)", "about": "Part of a network of reactions for the thermal atomic layer deposition of WSi2 on itself. The slab was cut from the crystal at rev-vdW-DF2's lattice (a = 3.226, c = 7.858 Å), and is 8.4 Å thick, with its lowest 57% of atoms held and Si outermost. In rev-vdW-DF2 it had the lowest surface energy of 19 endings of 9 low-index faces that aren't polar, each in its smallest cell, at chemical potentials midway between those of the film's equilibria with its two neighbouring solids. In rev-vdW-DF2's tests of this slab with Cl, CO and an adatom, a finer k-mesh than the energies' moved an energy of adsorption by up to 0.005 eV (0.3%), a wider cell (where the site was the same) by 0.04 eV (2.4%), and more held layers by 0.09 eV (5.5%), where the percentages are of those energies' mean size. Its outer atoms shift off their symmetric places, in patterns that lie within 0.02 eV a cell of one another. The film is taken to be this form of the crystal, though it may grow in another, or be amorphous.", "method": "Plane-wave PAW DFT in our DFT code. rev-vdW-DF2 made the structures and vibrations, from starts that learned potentials proposed, and r²SCAN+rVV10, optB88-vdW and RPBE are single points on those structures. optB88-vdW is close kin to rev-vdW-DF2, so their agreement shows little, and RPBE has no dispersion, so it binds large fragments too weakly. A star marks what is adsorbed. Each fragment is alone in its cell on a clean face, where a film that grows is crowded and rough. Energies are electronic, with no zero-point energy unless they say so. The slab is W24Si60, with its lowest 48 atoms held, in a cell of 1.24 nm² by 27.5 Å, with a dipole correction. Its k-mesh is 2×2 shifted for structures and 3×3 for energies, which are extrapolated from a Gaussian smearing of 0.2 eV. Each energy had a search for lower electronic states. rev-vdW-DF2's also tested for a magnet, and the other methods have spin only where it found one. Wavenumbers are with the slab held still, so by the reduced mass the stretch of a bond to one of its atoms is too low, by up to about half where that atom is much the lighter. Reactants and products are each at their lowest found, and apart, from runs that aren't among those timed here. For a metal complex that any cycle doses, a whole silane, H2, O2, O3 and N2O, that is only among the forms in which it lands from the gas. Free molecules and solids were relaxed in rev-vdW-DF2 too, in cells and meshes of their own, and each method has one cutoff for them and the slab. Atoms count as bonded within 1.22 times the sum of their covalent radii plus 0.1 Å, and hollows of different stacking aren't told apart.", "search": "The learned potential PET-MAD began 18 scans and 40 guesses with the bonds half made, and refined the lowest, which it also tried at 24 other places. Another learned potential climbed from 32 copies of the lowest tops. DFT tried 4 of the lowest paths, and a lower one may exist. Moves between sites and conformers are taken to be faster than the step. One calculator jumped between all these structures, which is the likely cause of any warning on its trajectory's energy.", "known_errors": ["Against 15 barriers of small molecules on Ru, Rh, Ir and NiAl, derived from measurements (three are those of functionals that match molecular beams, one of them RPBE), the mean absolute error was 0.41 eV (46% of the mean size) in rev-vdW-DF2, 0.50 (55%) in r²SCAN+rVV10, 0.35 (39%) in optB88-vdW and 0.16 (18%) in RPBE. On average rev-vdW-DF2 put the 7 from the gas 0.56 eV (77%) too low, the 5 splittings on the surface 0.29 eV (31%) too low and the 3 recombinations 0.28 eV (22%) too high. In rev-vdW-DF2, 29 differences between them of over 0.2 eV (0.87 on average) were 58% off, and 86% had the right sign. So rev-vdW-DF2 missed our pass mark (0.2 eV and 25%, with differences under 50% off and 85% right in sign). RPBE met it. Trends between faces are barely tested. No measured case had a halogen, a precursor or a large ligand, or was on Mo or a silicide.", "A random 162 steps were searched again on PET-MAD alone, about three times as hard and from another seed. In rev-vdW-DF2 its top was over 0.1 eV lower (about 14% of a typical barrier) in 24, and that much higher in 11. Only 10 of the lower ones were converged saddles that lead to the products, and those were at most 0.5 eV lower.", "As a test of the program alone, VASP made r²SCAN+rVV10 single points on the same structures for 1099 steps of smaller fragments without spin. Its barriers differed from our DFT code's by a mean 0.004 eV (0.6% of their mean size), and by at most 0.03."], "outcome": "The top is a saddle that was converged on DFT's forces, with a negative curvature along its mode. DFT relaxations from its two sides gave the structures before and after it. Those could stop at 0.05 eV/Å, so either may be a shelf and no true minimum.", "top_above_the_reactants_eV": {"rev-vdW-DF2": 0.65, "r²SCAN+rVV10": 0.79, "optB88-vdW": 0.66, "RPBE": 0.94, "range": "0.29 eV, 38% of their mean size (0.14 eV without RPBE)"}, "top_above_the_free_molecule_eV": {"rev-vdW-DF2": 0.21, "r²SCAN+rVV10": 0.33, "optB88-vdW": 0.11, "RPBE": 1.16, "range": "1.05 eV, 232% of their mean size (0.22 eV without RPBE)", "signs": "agree"}, "reaction_energy_eV": {"rev-vdW-DF2": -1.34, "r²SCAN+rVV10": -1.46, "optB88-vdW": -1.34, "RPBE": -1.25, "range": "0.21 eV, 16% of their mean size (0.12 eV without RPBE)", "signs": "agree"}, "rates": {"about": "By transition-state theory, at kT/h over the highest in free energy of the top and the two sides, with no tunnelling, diffusion or count of equivalent paths. Where two fragments meet, a constant is per site, and is to be multiplied by both coverages. The adsorbate's atoms vibrate harmonically on a rigid slab, with imaginary modes and those under 50 cm⁻¹ raised to that, which understates the entropy of what is loosely bound.", "°C": [200, 300, 400], "forward": {"rev-vdW-DF2_zero_point_change_to_the_top_eV": -0.03, "rev-vdW-DF2_prefactor_over_the_top_at_300_°C_per_s": "2.0e+12", "log10_rate_constant_per_s": {"rev-vdW-DF2": [5.6, 6.8, 7.7], "r²SCAN+rVV10": [4.1, 5.6, 6.6], "optB88-vdW": [5.6, 6.8, 7.6], "RPBE": [2.5, 4.3, 5.5], "range": [3.1, 2.5, 2.2], "range_without_RPBE": [1.5, 1.2, 1.1]}}, "backward": {"rev-vdW-DF2_zero_point_change_to_the_top_eV": -0.02, "rev-vdW-DF2_prefactor_over_the_top_at_300_°C_per_s": "3.7e+12", "log10_rate_constant_per_s": {"rev-vdW-DF2": [-8.6, -4.9, -2.2], "r²SCAN+rVV10": [-11.3, -7.1, -4.2], "optB88-vdW": [-8.6, -4.9, -2.3], "RPBE": [-10.6, -6.6, -3.7], "range": [2.7, 2.2, 2.0], "range_without_RPBE": [2.7, 2.2, 2.0]}}, "from_the_gas": {"about": "Of an ideal gas that is trapped at every collision, and then either leaves or takes this step, on 15 sites a nm².", "collisions_per_site_and_s_at_10_Pa": [6600.0, 6000.0, 5500.0], "log10_chance_per_collision": {"rev-vdW-DF2": [-6.4, -5.8, -5.4], "r²SCAN+rVV10": [-7.7, -6.9, -6.3], "optB88-vdW": [-5.3, -4.9, -4.6], "RPBE": [-16.5, -14.1, -12.5], "range": [11.2, 9.2, 7.9], "range_without_RPBE": [2.4, 2.0, 1.7]}}}, "in_rev-vdW-DF2": {"apart": {"SiCl3CH3*": "no bond to the slab", "SiCl2CH3*": "Si to 1 Si", "Cl*": "Cl to 1 Si"}, "along_the_path": {"before": {"eV_against_the_top_on_the_structures_mesh": -0.62, "parting_Si5–Cl7_Å": 2.06, "bonded": "no bond to the slab"}, "top": {"eV_against_the_top_on_the_structures_mesh": 0.0, "parting_Si5–Cl7_Å": 2.2, "bonded": "Si to 1 Si"}, "after": {"eV_against_the_top_on_the_structures_mesh": -1.93, "parting_Si5–Cl7_Å": 4.62, "bonded": "Si to 1 Si; Cl to 1 Si"}}, "at_the_top": {"bonds_to_the_slab_Å": {"Si5–Si(s)": [2.59]}, "own_bonds_Å": {"C1–H2": 1.1, "C1–H3": 1.1, "C1–H4": 1.1, "C1–Si5": 1.88, "Si5–Cl6": 2.2, "Si5–Cl7": 2.2, "Si5–Cl8": 2.11}, "bader_charge_e": -0.36, "bader_charges_e": {"C1": -0.7, "H2": 0.04, "H3": 0.02, "H4": 0.02, "Si5": 2.42, "Cl6": -0.72, "Cl7": -0.72, "Cl8": -0.73}, "work_function_eV": {"clean": 4.63, "with_it": 5.57}, "largest_move_of_a_slab_atom_Å": 0.18, "wavenumbers_cm-1": "65i 13 27 32 41 81 95 154 180 202 221 227 308 389 441 690 780 786 1227 1388 1401 2947 3028 3038", "structure_Å": "C1 0.00 0.00 3.06; H2 -0.19 -0.10 4.13; H3 -0.95 0.22 2.54; H4 0.40 -0.95 2.67; Si5 1.23 1.39 2.77; Cl6 3.21 0.51 2.38; Cl7 0.10 3.24 2.40; Cl8 1.82 2.05 4.68; Si(s) 1.19 1.32 0.17"}}, "notes": ["SiCl3CH3* is taken as it lands from the gas, with no full bond from its Si to the slab. A form with one may be much lower, and may be the one in which it lands on another face.", "In RPBE the reactant lies above the free molecule at this structure, so that method's rates here mean little."], "run_times": ["a search for a fragment's poses with the learned potential PET-MAD (92 atoms): 699 s on 16 vCPUs (AMD EPYC).", "a search for a step's saddles with the learned potential PET-MAD (92 atoms): 1,868 s on 16 vCPUs (AMD EPYC).", "rev-vdW-DF2 search for a saddle and its ends in our DFT code, with the learned potential PET-MAD choosing the steps, 2 runs (92 atoms): 794 to 1,283 s each on 16 vCPUs (AMD EPYC).", "rev-vdW-DF2 relaxation of a slab in our DFT code (84 atoms): 26 s on 16 vCPUs (AMD EPYC).", "rev-vdW-DF2 single point on a slab in our DFT code, with a search for lower electronic states, 3 runs (84 to 92 atoms): 15 to 298 s each on 16 vCPUs (AMD EPYC).", "r²SCAN+rVV10 single point on a slab in our DFT code, with a search for lower electronic states, 2 runs (84 to 92 atoms): 90 to 194 s each on 16 vCPUs (AMD EPYC).", "optB88-vdW single point on a slab in our DFT code, with a search for lower electronic states, 2 runs (84 to 92 atoms): 30 to 78 s each on 16 vCPUs (AMD EPYC).", "RPBE single point on a slab in our DFT code, with a search for lower electronic states, 2 runs (84 to 92 atoms): 39 to 64 s each on 16 vCPUs (AMD EPYC, Intel Xeon).", "searches for saddles and their ends with a learned potential, and not DFT (92 atoms): 31 s on one shared H100.", "rev-vdW-DF2 force constants of an adsorbate by finite differences in our DFT code, 2 runs (92 atoms): 367 to 481 s each on 16 vCPUs (AMD EPYC)."]}